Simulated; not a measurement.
{"fragment": "CN", "formula": "CN", "face": "NiSi(111)", "about": "Part of a network of reactions for the thermal atomic layer deposition of NiSi on itself. The slab was cut from the crystal at rev-vdW-DF2's lattice (a = 5.156, b = 3.364, c = 5.600 Å), and is 8.2 Å thick, with its lowest 57% of atoms held and Ni and Si outermost. In rev-vdW-DF2 it had the lowest surface energy, by only 1 to 3%, of 39 endings of 9 low-index faces that aren't polar, each in its smallest cell, at chemical potentials midway between those of the film's equilibria with its two neighbouring solids. In rev-vdW-DF2's tests of this slab with Cl, CO and an adatom, a finer k-mesh than the energies' moved an energy of adsorption by up to 0.01 eV (0.8%), a wider cell (where the site was the same) by 0.009 eV (0.7%), and more held layers by 0.03 eV (2.3%), where the percentages are of those energies' mean size.", "method": "Plane-wave PAW DFT. rev-vdW-DF2 made the structures and vibrations, from starts that learned potentials proposed, and r²SCAN+rVV10, optB88-vdW and RPBE are single points on those structures. optB88-vdW is close kin to rev-vdW-DF2, so their agreement shows little, and RPBE has no dispersion, so it binds large fragments too weakly. A star marks what is adsorbed. Each fragment is alone in its cell on a clean face, where a film that grows is crowded and rough. Energies are electronic, with no zero-point energy unless they say so. The slab is Ni42Si48, with its lowest 51 atoms held, in a cell of 1.16 nm² by 25 Å, with a dipole correction. Its k-mesh is 2×2 shifted for structures and 3×3 shifted for energies, which are extrapolated from a Gaussian smearing of 0.2 eV. Each energy had a search for lower electronic states. rev-vdW-DF2's also tested for a magnet, and the other methods have spin only where it found one. Free molecules and solids were relaxed in rev-vdW-DF2 too, in cells and meshes of their own, and each method has one cutoff for them and the slab. Atoms count as bonded within 1.22 times the sum of their covalent radii plus 0.1 Å, and hollows of different stacking aren't told apart. Wavenumbers are with the slab held still, so by the reduced mass the stretch of a bond to one of its atoms is too low, by up to about half where that atom is much the lighter.", "search": "The learned potential PET-MAD relaxed 40 starts, which were made by docking it at random sites. It then tried 16 changes to the lowest. Another learned potential relaxed 48 more starts. DFT relaxed 6 of the proposed structures. Its state came from none of those searches' starts, but from a second search or a saddle's descent.", "known_errors": ["Against 9 binding energies of H, O and small molecules on Ru, Rh and Ir, derived from measurements, the mean absolute error was 0.33 eV (29% of the mean size) in rev-vdW-DF2, 0.49 (43%) in r²SCAN+rVV10, 0.33 (29%) in optB88-vdW and 0.29 (25%) in RPBE. In rev-vdW-DF2, all of them were too strong. RPBE's error is mostly that of NH₃ and two alkanes, which it binds too weakly or not at all. In rev-vdW-DF2, 7 differences between them of over 0.2 eV (0.61 on average) were 25% off, and 100% had the right sign. So rev-vdW-DF2 missed our pass mark (0.2 eV and 25%, with differences under 50% off and 85% right in sign). Trends between faces are barely tested. No measured case had a halogen, a precursor or a large ligand, or was on Mo or a compound.", "A random 75 early fragments were searched again, about three times as hard and from another seed. In rev-vdW-DF2 that found a state over 0.1 eV lower (3% of a mean formation energy) in 6 of them, by at most 0.8 eV. The larger ones among them had had about 50 to 65 starts on PET-MAD, where later ones have 112."], "formation_energy_eV": {"reaction": "CH4(g) + NH3(g) → CN* + 3.5 H2(g)", "rev-vdW-DF2": 2.06, "r²SCAN+rVV10": 2.24, "optB88-vdW": 2.02, "RPBE": 2.8, "range": "0.78 eV, 34% of their mean size (0.22 eV without RPBE)", "signs": "agree"}, "in_rev-vdW-DF2": {"bonded": "C to 1 Ni and 2 Si; N to 2 Si", "bonds_to_the_slab_Å": {"C1–Ni(s)": [1.88], "C1–Si(s)": [1.9, 2.37], "N2–Si(s)": [1.84, 1.87]}, "own_bonds_Å": {"C1–N2": 1.32}, "bader_charge_e": -2.0, "bader_charges_e": {"C1": -0.27, "N2": -1.73}, "work_function_eV": {"clean": 4.92, "with_it": 4.94}, "d_band_centre_of_the_bonded_atoms_when_clean_eV": -1.9, "largest_move_of_a_slab_atom_Å": 0.5, "wavenumbers_cm-1": "368 386 492 513 647 1251", "poses_and_their_eV_above_it_on_the_structures_mesh": [["C to 1 Ni and 2 Si; N to 2 Si", 0.0], ["C to 1 Si", 0.2], ["C to 2 Si; N to 1 Ni and 1 Si", 0.22], ["C to 2 Si; N to 1 Ni and 1 Si", 0.23], ["N to 1 Si", 0.46], ["C to 1 Ni and 1 Si; N to 1 Si", 0.5]], "structure_Å": "C1 0.00 0.00 0.36; N2 1.21 0.47 0.60; Si(s) -0.34 -1.70 -0.44; Ni(s) -1.35 1.07 -0.41; Si(s) 0.93 2.06 -0.35; Si(s) 2.60 -0.35 -0.30"}, "run_times": ["a search for a fragment's poses with the learned potential PET-MAD (92 atoms): 254 s on 16 vCPUs (AMD EPYC).", "relaxations with a learned potential, and not DFT (92 atoms): 5 s on one shared H100.", "rev-vdW-DF2 relaxation of a slab, 7 runs (90 to 92 atoms): 40 to 117 s each on 16 vCPUs (AMD EPYC, Intel Xeon).", "rev-vdW-DF2 single point on a slab, with a search for lower electronic states, 3 runs (90 to 92 atoms): 27 to 421 s each on 16 vCPUs (AMD EPYC).", "r²SCAN+rVV10 single point on a slab, with a search for lower electronic states, 2 runs (90 to 92 atoms): 126 to 175 s each on 16 vCPUs (AMD EPYC).", "optB88-vdW single point on a slab, with a search for lower electronic states, 2 runs (90 to 92 atoms): 44 to 71 s each on 16 vCPUs (AMD EPYC).", "RPBE single point on a slab, with a search for lower electronic states, 2 runs (90 to 92 atoms): 29 to 58 s each on 16 vCPUs (AMD EPYC).", "rev-vdW-DF2 force constants of an adsorbate by finite differences in the DFT code (92 atoms): 270 s on 16 vCPUs (AMD EPYC)."]}